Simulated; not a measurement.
{"material": "amorphous B₆₃Si₁₉Al₁₈ oxide", "family": "silicate glasses and oxynitrides", "design": {"base": "B", "second": "Si", "second_percent": 19, "third": "Al", "third_percent": 18, "fourth": null, "fourth_percent": 0, "nitrogen": 0}, "nominal_atomic_percent": {"Al": 6.94, "B": 24.28, "O": 61.46, "Si": 7.32}, "method": "One cell of this glass, which learned potentials quenched from the melt and DFT then relaxed. One cell's values scatter about the glass's. Springs kept the hot anions from pairing. So fast a quench leaves more disorder than a real glass has, and the composition may really crystallise or unmix. VASP then calculated the cells in r²SCAN+rVV10 at one k-point, without spin. A cell counts as relaxed if no force is over 0.15 eV/Å. A learned potential proposes how the ions follow a strain or a field, and directions in which it slides are pinned. That can leave one cell's modulus a fifth too high. The moduli are Voigt's averages, an upper bound. Neighbours are counted within 1.32 times the cation's usual distance to its three nearest anions, and their means are over the cations. The mean bond length averages each kind of bond's median. The formation energy is from the elements' crystals and molecules, whose runs had their own cutoff and k-meshes, with no correction. The electrons' responses are plain r²SCAN's. The spectrum is of independent electrons on a finer mesh, with the empty bands raised by HSE06's shift. Tauc's line is fitted where α is 30,000 to 200,000 per cm, and no gap is given where it ends well below the cells' lowest transitions. The index is at 633 nm, from ε∞ in a finite field, with that spectrum's dispersion.", "check_against_measurements": {"summary": "Against measurements on dense films and bulk glasses of oxides and oxynitrides, this method's mean error, and its root-mean-square error in a change, were: density 1% low and 5% (45 cases); Young's modulus 18% low and 21% (29 cases); index 1% high and 3% (34 cases); dielectric constant κ 3% low and 37% (76 cases); Tauc gap 13% low and 23% (31 cases, and 1 with no value). Over amorphous materials of all sorts, they were 1% high and 2% for 50 bond lengths, and 1% high and 13% for 53 coordination numbers. No formation energy or thermal conductivity was compared.", "properties": {"density": {"bar": "met", "least_change_taken_as_resolved": "12%"}, "Young's modulus": {"bar": "missed, with an error in a change of 21% (23% among films), against a bar of 11% and 64% for predicting no change", "least_change_taken_as_resolved": "26%"}, "refractive index": {"bar": "missed, with an error in a change of 4.1% among films, against a bar of 3.5% and 19% for predicting no change", "least_change_taken_as_resolved": "7%"}, "dielectric constant κ": {"bar": "missed, with an error in a change of 37% (45% among films), against a bar of 15% and 90% for predicting no change", "least_change_taken_as_resolved": "57%"}, "Tauc gap": {"bar": "missed, with an error in a change of 23%, against a bar of 9% and 39% for predicting no change", "least_change_taken_as_resolved": "26%"}, "mean bond length": {"bar": "missed, with an error in a change of 2.7% among films, against a bar of 2% and 22% for predicting no change", "least_change_taken_as_resolved": "4%"}, "mean coordination number": {"bar": "missed, with an error in a change of 13% (15% among films), against a bar of 10% and 69% for predicting no change", "least_change_taken_as_resolved": "17%"}}}, "atoms_in_the_cell": {"Al": 7, "B": 25, "O": 62, "Si": 7}, "density_g_per_cm3": 2.096, "youngs_modulus_gpa": 39.744, "mean_coordination": 3.41, "mean_bond_length_angstrom": 1.509, "formation_energy_ev_per_atom": -2.697, "static_dielectric_constant": 4.013, "refractive_index": 1.492, "tauc_gap_ev": 7.512, "bulk_modulus_gpa": 24.034, "shear_modulus_gpa": 16.23, "electronic_dielectric_constant": 2.201, "hse06_gap_between_levels_at_gamma_ev": 6.669, "failures": [], "structure_from_the_learned_potential": {"cubic_cell_side_angstrom": 10.925, "positions_angstrom": {"Al": [[1.654, 5.043, 7.701], [0.784, 7.9, 3.184], [0.271, 2.416, 6.595], [4.629, 4.557, 6.049], [1.458, 7.49, 5.765], [8.077, 7.487, 0.593], [7.481, 4.979, 5.524]], "B": [[4.398, 1.54, 3.925], [0.803, 3.578, 2.015], [1.2, 9.782, 1.223], [6.446, 3.991, 10.147], [2.907, 9.914, 6.313], [3.101, 2.865, 7.494], [5.174, 8.39, 3.196], [9.431, 0.333, 6.965], [8.193, 0.467, 10.58], [5.999, 6.379, 10.345], [9.181, 8.504, 2.797], [7.247, 0.214, 8.316], [3.762, 6.671, 8.083], [5.83, 3.544, 3.653], [5.601, 10.326, 4.643], [0.321, 2.12, 0.187], [6.083, 6.783, 7.331], [5.253, 10.343, 7.013], [2.289, 0.82, 0.058], [2.146, 0.963, 4.789], [10.299, 7.62, 9.603], [0.502, 3.128, 4.466], [1.823, 7.323, 9.722], [4.636, 6.802, 1.435], [9.586, 9.436, 0.501]], "O": [[8.541, 8.95, 1.621], [1.965, 6.672, 0.001], [4.958, 7.281, 7.916], [5.951, 10.811, 8.073], [0.905, 4.664, 1.192], [5.356, 7.876, 1.932], [1.059, 1.849, 4.967], [6.838, 7.42, 10.35], [0.652, 2.311, 1.53], [7.492, 0.871, 9.485], [1.136, 4.89, 9.347], [6.431, 4.161, 2.609], [7.915, 6.081, 1.531], [5.842, 9.802, 5.876], [0.342, 8.554, 4.83], [5.475, 3.06, 10.354], [10.588, 3.556, 5.41], [3.473, 5.437, 7.506], [8.833, 10.202, 10.519], [3.764, 5.182, 4.705], [0.672, 7.991, 9.39], [10.784, 9.966, 0.958], [9.972, 10.52, 5.933], [3.488, 1.463, 0.133], [8.851, 9.104, 3.982], [0.932, 6.194, 6.699], [4.867, 6.319, 0.201], [5.703, 9.602, 3.488], [3.111, 4.107, 10.872], [8.638, 5.351, 6.759], [1.656, 8.929, 2.158], [8.271, 5.298, 4.033], [2.114, 10.83, 5.619], [5.288, 0.729, 4.559], [7.245, 7.391, 7.587], [8.882, 3.651, 1.917], [9.382, 7.955, 6.399], [1.947, 6.886, 4.07], [4.809, 2.696, 3.366], [1.192, 1.418, 10.351], [6.202, 5.228, 9.583], [1.711, 3.243, 7.265], [3.974, 2.996, 6.495], [3.43, 2.536, 8.746], [2.838, 7.329, 8.824], [9.592, 6.851, 8.754], [3.691, 6.159, 2.194], [0.882, 3.77, 3.357], [10.114, 2.677, 10.619], [10.115, 1.402, 7.424], [3.055, 1.249, 3.841], [6.16, 3.82, 4.991], [9.663, 8.013, 10.771], [8.228, 1.311, 0.747], [2.644, 8.61, 6.312], [2.185, 10.519, 0.607], [6.007, 5.704, 6.449], [4.469, 7.69, 4.138], [3.9, 10.462, 7.084], [7.732, 3.717, 10.486], [8.204, 10.851, 7.392], [10.118, 7.549, 2.654]], "Si": [[1.792, 5.045, 10.808], [7.931, 4.852, 2.537], [3.5, 6.419, 3.777], [8.702, 2.849, 0.51], [8.759, 6.818, 7.368], [9.78, 9.049, 5.319], [3.884, 2.826, 10.267]]}}, "structure_relaxed_by_dft": {"cubic_cell_side_angstrom": 10.929, "positions_angstrom": {"Al": [[1.662, 5.044, 7.709], [0.772, 7.873, 3.187], [0.285, 2.416, 6.597], [4.642, 4.571, 6.045], [1.449, 7.472, 5.759], [8.056, 7.508, 0.59], [7.486, 4.997, 5.523]], "B": [[4.4, 1.535, 3.922], [0.801, 3.585, 2.015], [1.194, 9.776, 1.232], [6.45, 4.003, 10.138], [2.896, 9.906, 6.32], [3.119, 2.872, 7.498], [5.201, 8.378, 3.194], [9.439, 0.332, 6.971], [8.192, 0.486, 10.598], [6.0, 6.392, 10.321], [9.167, 8.485, 2.807], [7.244, 0.224, 8.326], [3.761, 6.687, 8.082], [5.844, 3.551, 3.656], [5.618, 10.314, 4.647], [0.321, 2.127, 0.179], [6.09, 6.798, 7.334], [5.254, 10.335, 7.028], [2.286, 0.81, 0.062], [2.146, 0.964, 4.785], [10.3, 7.619, 9.617], [0.484, 3.134, 4.469], [1.825, 7.34, 9.731], [4.647, 6.801, 1.419], [9.581, 9.446, 0.506]], "O": [[8.529, 8.945, 1.634], [1.968, 6.685, 0.004], [4.965, 7.293, 7.924], [5.946, 10.812, 8.091], [0.913, 4.672, 1.195], [5.389, 7.856, 1.931], [1.061, 1.856, 4.973], [6.844, 7.43, 10.33], [0.653, 2.32, 1.524], [7.495, 0.882, 9.495], [1.153, 4.897, 9.353], [6.447, 4.173, 2.609], [7.903, 6.098, 1.52], [5.85, 9.8, 5.888], [0.329, 8.528, 4.826], [5.477, 3.074, 10.35], [10.57, 3.55, 5.419], [3.475, 5.448, 7.5], [8.819, 10.216, 10.545], [3.79, 5.18, 4.688], [0.666, 8.001, 9.406], [10.783, 9.968, 0.96], [9.979, 10.502, 5.948], [3.483, 1.465, 0.132], [8.843, 9.079, 4.002], [0.925, 6.179, 6.698], [4.867, 6.325, 0.177], [5.745, 9.582, 3.496], [3.116, 4.109, 10.885], [8.636, 5.336, 6.772], [1.636, 8.918, 2.173], [8.277, 5.335, 4.034], [2.124, 10.835, 5.616], [5.272, 0.703, 4.549], [7.26, 7.391, 7.598], [8.899, 3.682, 1.914], [9.397, 7.945, 6.426], [1.944, 6.87, 4.071], [4.83, 2.692, 3.373], [1.185, 1.406, 10.357], [6.204, 5.237, 9.557], [1.723, 3.249, 7.259], [4.0, 3.011, 6.506], [3.426, 2.546, 8.755], [2.834, 7.329, 8.827], [9.606, 6.83, 8.77], [3.691, 6.165, 2.18], [0.86, 3.778, 3.361], [10.122, 2.701, 10.615], [10.135, 1.4, 7.422], [3.051, 1.266, 3.835], [6.177, 3.832, 4.996], [9.647, 8.025, 10.771], [8.245, 1.339, 0.754], [2.616, 8.601, 6.316], [2.182, 10.513, 0.615], [6.012, 5.722, 6.442], [4.46, 7.695, 4.126], [3.9, 10.44, 7.086], [7.738, 3.738, 10.486], [8.198, 10.882, 7.39], [10.11, 7.533, 2.656]], "Si": [[1.803, 5.056, 10.82], [7.941, 4.878, 2.535], [3.499, 6.417, 3.766], [8.714, 2.879, 0.506], [8.772, 6.804, 7.387], [9.78, 9.033, 5.334], [3.887, 2.828, 10.276]]}}, "run_times": ["melt and quench on the learned potential PET-MAD-S 1.6 (with VASP's single points, to correct its pressure), 6 runs (96 to 104 atoms): 7,959 to 12,277 s each on 4 vCPUs (AMD EPYC).", "r²SCAN+rVV10 relaxation in VASP, 6 runs (96 to 104 atoms): 219 to 1,748 s each on 16 vCPUs (AMD EPYC, Intel Xeon).", "r²SCAN response to a field in VASP, 4 runs (96 to 104 atoms): 715 to 1,468 s each on 16 vCPUs (AMD EPYC, Intel Xeon).", "r²SCAN response to a field in VASP (again, by damped steps, as the Born charges had missed their sum rule), 3 runs (96 to 104 atoms): 1,611 to 2,609 s each on 16 vCPUs (AMD EPYC).", "r²SCAN+rVV10 force constants in VASP, 4 runs (96 to 104 atoms): 628 to 853 s each on 16 vCPUs (AMD EPYC).", "r²SCAN+rVV10 elastic constants in VASP, with no result, 2 runs: 891 to 1,021 s each on 16 vCPUs (AMD EPYC).", "HSE06 levels in VASP, 4 runs (96 to 104 atoms): 135 to 267 s each on 16 vCPUs (AMD EPYC).", "r²SCAN optical spectrum in VASP, 4 runs (96 to 104 atoms): 331 to 729 s each on 16 vCPUs (AMD EPYC, Intel Xeon).", "r²SCAN+rVV10 elastic constants in VASP, 4 runs (96 to 104 atoms): 930 to 1,489 s each on 16 vCPUs (AMD EPYC, Intel Xeon)."]}